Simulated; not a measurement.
{"formula": "C10H10MnN8O6", "space_group": "P-1", "property": "orbital make-up of the electronic states", "method": {"name": "r²SCAN+rVV10, with Löwdin's projections of the states", "program": "our DFT code", "known_error": "In our tests on 61 crystals, our DFT code and VASP agreed within 0.05 eV on a centre and 1 point on a share nine times in ten, but another choice of orbitals often changes a share by 10 to 60% of itself, and typically moves a centre by 0.1 eV, or by 0.3 for an early metal's d and 0.7 for a metal's p."}, "notes": ["Our DFT code projects the states on free atoms' orbitals, made orthogonal by Löwdin's method, and our own script averages over energy, so counts and shares are approximate.", "A shell's centre is the mean energy of the middle 80% of its filled states, over all its element's atoms, and its marks are the means around their 10% and 90% points. Its count includes its share of the bonds, so a formally empty shell has one too.", "What a shell has below the lowest energy that is counted, as in the 2s bands of N, O and F, is left out, so its count can be short.", "Energies are from the valence-band top, and states are counted down to −12 eV. A shell may have gaps between its marks, so its centre is a mean and needn't be a level. Weight in a distant band can pull a mark far out, and the centre too.", "The shares of the highest filled and the lowest empty state are means over any states that are degenerate with them. Those within 0.3 eV can differ, since a flatter band nearby can outweigh that state.", "The rest of the states lies in shells that aren't named, such as most elements' outer s, or in no orbital, as between the atoms. Most metals' empty p shells aren't projected on, so their neighbours' counts and shares take in part of that weight.", "The remaining notes are on the crystal's structure and ground state.", "Without a U, the gap in r²SCAN+rVV10 of a compound with moments on an open d shell can be several times too narrow.", "r²SCAN+rVV10 can choose the wrong magnetic order, or give one to a crystal that really has none."], "caution": "The crystal's structure or ground state is in some doubt; see the notes after the results.", "values": {"filled_shells": {"Mn 3d": {"electrons_per_atom": 5.2, "centre_eV": -1.71, "lower_mark_eV": -4.8, "upper_mark_eV": -0.1}, "C 2p": {"electrons_per_atom": 2.0, "centre_eV": -6.34, "lower_mark_eV": -9.7, "upper_mark_eV": -1.8}, "O 2p": {"electrons_per_atom": 4.8, "centre_eV": -4.95, "lower_mark_eV": -8.8, "upper_mark_eV": -2.1}, "N 2p": {"electrons_per_atom": 3.0, "centre_eV": -5.4, "lower_mark_eV": -9.4, "upper_mark_eV": -2.0}, "H 1s": {"electrons_per_atom": 0.5, "centre_eV": -7.77, "lower_mark_eV": -9.8, "upper_mark_eV": -5.7}}, "shares_within_0.3_eV_of_the_valence_band_top_percent": {"Mn 3d": 67, "O 2p": 17, "N 2p": 8, "C 2p": 1, "the rest": 6}, "shares_within_0.3_eV_of_the_conduction_band_bottom_percent": {"C 2p": 60, "N 2p": 20, "O 2p": 11, "Mn 3d": 3, "the rest": 5}, "shares_of_the_highest_filled_state_percent": {"Mn 3d": 67, "O 2p": 25, "N 2p": 2, "C 2p": 1, "the rest": 5}, "shares_of_the_lowest_empty_state_percent": {"C 2p": 62, "N 2p": 18, "O 2p": 12, "H 1s": 1, "the rest": 7}, "other_spins_edge_below_the_valence_band_top_eV": 1.24, "other_spins_edge_above_the_conduction_band_bottom_eV": 0.02, "top_and_bottom_have_opposite_spins": false}, "structure": {"cell": {"a": 4.802, "b": 8.267, "c": 9.191, "alpha": 73.92, "beta": 91.15, "gamma": 76.42}, "sites": [["Mn", "1a", 0, 0, 0], ["C", "2i", 0.1219, 0.2728, 0.1259], ["C", "2i", 0.1276, 0.4472, 0.3028], ["C", "2i", 0.1326, 0.771, 0.6436], ["C", "2i", 0.2074, 0.4034, 0.1685], ["C", "2i", 0.3068, 0.9728, 0.6674], ["O", "2i", 0.1751, 0.2189, 0.011], ["O", "2i", 0.2039, 0.5639, 0.3453], ["O", "2i", 0.365, 0.819, 0.1468], ["N", "2i", 0.0452, 0.6435, 0.6062], ["N", "2i", 0.0512, 0.8085, 0.773], ["N", "2i", 0.1642, 0.9398, 0.7898], ["N", "2i", 0.2947, 0.873, 0.5738], ["H", "2i", 0.1082, 0.612, 0.5075], ["H", "2i", 0.3223, 0.717, 0.2203], ["H", "2i", 0.3393, 0.4758, 0.097], ["H", "2i", 0.4265, 0.0712, 0.6457], ["H", "2i", 0.4641, 0.2196, 0.9032]], "relaxed_in": "r²SCAN+rVV10", "starting_structure": "a measured one from the Crystallography Open Database"}, "ground_state": {"method": "r²SCAN+rVV10", "program": "our DFT code", "energy_above_hull_meV_per_atom": 162, "magnetic_order": "ferromagnetic", "kind_of_order_is_decided_in_this_method": false}, "notes_on_the_results": {"notes": ["The remaining notes are on the crystal's structure and ground state.", "Its volume ends 5% smaller than in the measured structure from which it began. The calculation leaves out thermal and zero-point expansion.", "The magnetic order is undecided, since the lowest states are too close to rank with confidence.", "The gap depends on the order: in r²SCAN+rVV10 and on the same k-points, another state, with opposed spins and no net moment, has a gap that is 0.05 eV wider."]}, "run_times": {"this_property": ["Our DFT code, r²SCAN+rVV10 single point with density of states (35 atoms, 72 k-points, 672-point k-mesh for the density of states, spin-polarised): 5.9 min on 16 vCPUs (Intel Xeon)."]}}